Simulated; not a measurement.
{"formula": "TlEr2Cu3S5", "space_group": "Cmcm", "property": "effective masses", "method": {"name": "r²SCAN without spin–orbit coupling or phonons, as the bare bands' conductivity masses, averaged over each edge's carriers at 300 K", "program": "Our DFT code and BoltzTraP2 26.3.1", "known_error": "We have no test with 4f electrons in the core, and in our tests against HSE06 with spin–orbit coupling, r²SCAN's mean masses were 8% off for the electrons of 12 semiconductors and 13% off for the holes of nine, which were mostly too light."}, "notes": ["A carrier's mass is the harmonic mean over directions.", "The distance to the next band is the least at one k-point, among the states within 0.1 eV of the edge.", "Spin–orbit coupling on its heavy atoms can change the masses markedly.", "Real 4f levels, which are left out, can lie within the gap, and then take the place of a band edge.", "Coordinates of k are in the reciprocal axes of the conventional cell.", "The remaining notes are on the crystal's structure and ground state.", "Er is calculated as trivalent, with its 4f electrons held in the core, so their moment and levels are left out. Its PAW file is pslibrary's, regenerated with an added f projector that was set by agreement with VASP.", "r²SCAN puts Cu's and Ag's filled d levels too high, so such a compound's gap is typically 0.6 to 1.1 eV too narrow, and can close.", "The ground state's values with spin–orbit coupling are our DFT code's without it, plus the changes that VASP finds in r²SCAN, since our DFT code can't add it with our PAW files that hold 4f electrons in the core."], "structure": {"cell": {"a": 3.896, "b": 13.742, "c": 16.3}, "sites": [["Tl", "4c", 0, 0.0697, 0.25], ["Er", "8f", 0, 0.1922, 0.5935], ["Cu", "4c", 0, 0.3527, 0.25], ["Cu", "8f", 0, 0.4172, 0.5376], ["S", "4c", 0, 0.7606, 0.25], ["S", "8f", 0, 0.1673, 0.0699], ["S", "8f", 0, 0.4386, 0.1143]], "relaxed_in": "r²SCAN", "starting_structure": "a calculated one from the Materials Project"}, "values": {"electron_mass_mₑ": 1.1, "electron_masses_by_direction_mₑ": {"along a": 0.55, "along b": 1.9, "along c": 2.0}, "electron_density_of_states_mass_mₑ": 1.4, "effective_density_of_conduction_states_at_300_K_per_cm3": 4e+19, "conduction_bottom_at": "zone-boundary point k = (0, 1, 0)", "distance_to_the_next_conduction_band_eV": 0.0, "hole_mass_mₑ": 1.7, "hole_masses_by_direction_mₑ": {"along c": 1.3, "along a": 1.9, "along b": 2.2}, "hole_density_of_states_mass_mₑ": 2.5, "effective_density_of_valence_states_at_300_K_per_cm3": 9.9e+19, "valence_top_at": "Γ", "distance_to_the_next_valence_band_eV": 0.0}, "ground_state": {"method": "r²SCAN", "program": "our DFT code", "energy_above_hull_meV_per_atom": 0, "magnetic_order_without_4f_moments": "none"}, "run_times": {"this_property": ["Our DFT code, r²SCAN single point with band energies, 6 runs (22 atoms, 24 k-points): from 16 s (bands at 48 k-points) to 85 s (bands at 320 k-points) on 16 vCPUs, summing to 4.3 min.", "Our DFT code, r²SCAN single point with band energies (22 atoms, 24 k-points, bands at 1 k-point): 17 s on 4 vCPUs (AMD EPYC).", "BoltzTraP2, band interpolation and Boltzmann transport (22 atoms, 12 bands, 704 irreducible k-points): 40 s on 4 vCPUs (Intel Xeon).", "Together these used 73 vCPU-minutes."]}}